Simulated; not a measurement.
{"formula": "Ti2Pd4In3", "space_group": "C2/m", "property": "magnetic moments under pressure", "method": {"name": "r²SCAN, from cells of slightly less and more volume with the shape and atoms relaxed, at 0 K", "program": "dft", "known_error": "In our tests of r²SCAN on three strongly magnetic metals, the net moment's fall with pressure was within 12% of the measured one in two of them, but three times too small in YFe₂, and in 29 crystals whose d ln m/d ln V was 1 or more, another meta-GGA found no magnetic order in half, and typically differed by a factor of two in the rest."}, "notes": ["The remaining notes are on the crystal's structure and ground state.", "r²SCAN can give a metal moments that are too large, or that the real one lacks, and can choose the wrong order."], "caution": "Some of these results are doubtful; see the notes after them.", "structure": {"cell": {"a": 18.963, "b": 4.516, "c": 7.873, "beta": 112.64}, "sites": [["Ti", "4i", 0.1005, 0, 0.7664], ["Ti", "4i", 0.3886, 0, 0.7411], ["Pd", "4i", 0.0612, 0, 0.3806], ["Pd", "4i", 0.1843, 0, 0.1936], ["Pd", "4i", 0.3505, 0, 0.3742], ["Pd", "4i", 0.4606, 0, 0.1333], ["In", "2a", 0, 0, 0], ["In", "2d", 0, 0.5, 0.5], ["In", "4i", 0.2177, 0, 0.572], ["In", "4i", 0.3008, 0, 0.9979]], "relaxed_in": "r²SCAN", "starting_structure": "a calculated one from the Alexandria database"}, "values": {"log_moment_slope_with_log_volume": null, "hydrostatic_bulk_modulus_GPa": 118}, "ground_state": {"method": "r²SCAN", "program": "dft", "energy_above_hull_meV_per_atom": 85, "magnetic_order": "antiferromagnetic"}, "notes_on_the_results": {"notes": ["With 2% less and more volume (steps of 0.02 in ln V), and the shape and atoms relaxed, in the same magnetic order, the pressure changes by +2.47 and −2.25 GPa, which is a bulk modulus of 118 GPa. Each 1% of volume changes a by 0.57%, b by 0.03% and c by 0.32%, and the angles too.", "The integral of the spin density's size, which is 0.12 μB per atom, changes by −5.16% when squeezed and by +8.79% when stretched. Those make no single slope, as where the spin state changes. The squeezed side alone gives a d ln m/d ln V of 2.58 and the stretched side 4.40, and neither counts as a result.", "The remaining notes are on the crystal's structure and ground state.", "The crystal's relaxation began in space group P-3m1 with 9 atoms in the primitive cell, and didn't keep that symmetry.", "Against the structure on which the magnetic orders were first compared, the lowest one's relaxation strains the crystal by up to 3.5% and shifts atoms by up to 0.37 Å."]}, "run_times": {"this_property": ["r²SCAN relaxation in a fixed cell, 9 runs (36 atoms, 225 k-points, spin-polarised): from 5.2 min (3 steps) to 13 min (5 steps) on 16 vCPUs (Intel Xeon), summing to 73 min."]}}